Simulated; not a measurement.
{"formula": "CuZn2InS4", "space_group": "I-42m", "property": "infrared spectrum", "method": {"name": "r²SCAN, from the harmonic vibrations at Γ and the Born charges", "program": "dft", "known_error": "In our tests of r²SCAN on 200 measured infrared and Raman lines of 41 crystals, half of the frequencies were within 1.6% and nine in ten within 7%, soft ones worst, but no intensity was compared with a measurement."}, "notes": ["By symmetry, the optical modes are 2A1 + 2B1, seen in Raman spectra alone; 4B2 + 6E, seen in both Raman and infrared spectra; and A2, seen in neither.", "The lines are at their harmonic, transverse frequencies. Stability away from Γ wasn't calculated. Only some are described one by one, mostly the strongest. Intensities are areas, averaged over directions and for a mole of the formula as it's written. A relative one has the largest as 100. Brackets give the direction of the field that is absorbed. Only the main shares of the kinetic energy are given. A line with no motion named may still stretch bonds.", "The remaining notes are on the crystal's structure and ground state.", "r²SCAN puts Cu's and Ag's filled d levels too high, so such a compound's gap is typically 0.6 to 1.1 eV too narrow, and can close."], "values": {"infrared_active_lines": 10, "strongest_line_cm-1": 262, "its_intensity_km_per_mol": 1005, "total_intensity_km_per_mol": 2006, "highest_polar_longitudinal_frequency_cm-1": 352, "lines": [{"frequency_cm-1": 83, "symmetry": "E (⊥ c)", "relative_intensity": 0, "raman_active": true, "kinetic_energy": "Zn 43%, Cu 30%"}, {"frequency_cm-1": 257, "symmetry": "B2 (∥ c)", "relative_intensity": 55, "raman_active": true, "kinetic_energy": "S 65%, Zn 30%", "motion": "stretches Zn–S"}, {"frequency_cm-1": 262, "symmetry": "E (⊥ c)", "relative_intensity": 100, "raman_active": true, "kinetic_energy": "S 70%, Zn 20%", "motion": "stretches Zn–S"}, {"frequency_cm-1": 294, "symmetry": "E (⊥ c)", "relative_intensity": 18, "raman_active": true, "kinetic_energy": "S 83%", "motion": "stretches Zn–S"}, {"frequency_cm-1": 318, "symmetry": "E (⊥ c)", "relative_intensity": 13, "raman_active": true, "kinetic_energy": "S 86%"}, {"frequency_cm-1": 337, "symmetry": "B2 (∥ c)", "relative_intensity": 12, "raman_active": true, "kinetic_energy": "S 89%"}], "all_absorbing_lines_cm-1": [83, 91, 100, 165, 178, 257, 262, 294, 318, 337], "their_relative_intensities": [0, 1, 0, 1, 1, 55, 100, 18, 13, 12]}, "structure": {"cell": {"a": 5.453, "c": 10.956}, "sites": [["Cu", "2a", 0, 0, 0], ["Zn", "4d", 0, 0.5, 0.25], ["In", "2b", 0, 0, 0.5], ["S", "8i", 0.2362, 0.2362, 0.1286]], "relaxed_in": "r²SCAN", "starting_structure": "a calculated one from the Materials Project"}, "ground_state": {"method": "r²SCAN", "program": "dft", "energy_above_hull_meV_per_atom": 5, "magnetic_order": "none"}, "notes_on_the_results": {"notes": ["The Born charges, as means over directions and each element's atoms, are 0.72 for Cu, 2.04 for Zn, 2.87 for In and −1.92 for S."]}, "run_times": {"this_property": ["r²SCAN DFPT Γ-point phonons, permittivity and Born charges with their ground state (8 atoms, 147 k-points, 1,560-point k-mesh for the field's response in a reduced basis): 4.8 min on 16 vCPUs (AMD EPYC)."]}}